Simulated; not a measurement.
{"formula": "La4AgAu3", "space_group": "Pm", "property": "electric field gradients and quadrupole couplings", "method": {"name": "r²SCAN", "program": "dft", "known_error": "These runs use's own PAW data, which differ from the ground state's."}, "notes": ["The gradients are for atoms at rest. Vzz is the tensor's principal value of largest size. A coupling is the size of eQVzz/h, for the isotope's tabulated quadrupole moment Q (Stone, IAEA, INDC(NDS)-0833, 2021). A site's number counts its element's sites in the structure's order.", "Spin–orbit coupling is left out, which can move the gradients at and beside Au. In our tests it moved some heavy elements' by next to nothing, and Bi's in Bi₂Se₃ by over half."], "caution": "Some of these results are doubtful; see the notes after them.", "values": {"sites": {"La1": {"Vzz_1e21_V_per_m2": 8.76, "asymmetry": 0.03, "isotope": "139La", "quadrupole_coupling_size_MHz": 43.6, "highest_NQR_line_MHz": 9.35}, "La2": {"Vzz_1e21_V_per_m2": 11.8, "asymmetry": 0.01, "isotope": "139La", "quadrupole_coupling_size_MHz": 58.6, "highest_NQR_line_MHz": 12.6}, "La3": {"Vzz_1e21_V_per_m2": 8.38, "asymmetry": 0.17, "isotope": "139La", "quadrupole_coupling_size_MHz": 41.8, "highest_NQR_line_MHz": 8.92}, "La4": {"Vzz_1e21_V_per_m2": 8.38, "asymmetry": 0.22, "isotope": "139La", "quadrupole_coupling_size_MHz": 41.8, "highest_NQR_line_MHz": 8.9}, "Ag": {"Vzz_1e21_V_per_m2": -7.15, "asymmetry": 0.92}, "Au1": {"Vzz_1e21_V_per_m2": 11.5, "asymmetry": 0.64, "Vzz_axis": "at 90° to its shortest bond (to Au)", "isotope": "197Au", "quadrupole_coupling_size_MHz": 153, "highest_NQR_line_MHz": 81.4}, "Au2": {"Vzz_1e21_V_per_m2": 13.8, "asymmetry": 0.79, "Vzz_axis": "at 89° to its shortest bond (to Au)", "isotope": "197Au", "quadrupole_coupling_size_MHz": 183, "highest_NQR_line_MHz": 100}, "Au3": {"Vzz_1e21_V_per_m2": -17.4, "asymmetry": 0.96, "Vzz_axis": "along b", "isotope": "197Au", "quadrupole_coupling_size_MHz": 230, "highest_NQR_line_MHz": 131}}}, "structure": {"cell": {"a": 5.957, "b": 4.894, "c": 7.64, "beta": 90.06}, "sites": [["La", "1a", 0, 0, 0], ["La", "1a", 0.2035, 0, 0.5069], ["La", "1b", 0.4859, 0.5, 0.1273], ["La", "1b", 0.7063, 0.5, 0.6375], ["Ag", "1a", 0.7053, 0, 0.3526], ["Au", "1a", 0.506, 0, 0.8591], ["Au", "1b", 0.2006, 0.5, 0.7745], ["Au", "1b", 0.9849, 0.5, 0.279]], "relaxed_in": "r²SCAN", "starting_structure": "a calculated one from the Open Quantum Materials Database"}, "ground_state": {"method": "r²SCAN", "program": "dft", "energy_above_hull_meV_per_atom": 1, "magnetic_order": "none"}, "notes_on_the_results": {"notes": ["By Löwdin's projections in the DFT code, Au1's d orbitals hold 9.56 electrons, and dxy + dx²−y² − (dxz + dyz)/2 − dz² is −0.01, with z along the axis of Vzz; Au2's d orbitals hold 9.56 electrons, and dxy + dx²−y² − (dxz + dyz)/2 − dz² is −0.02, with z along the axis of Vzz; Au3's d orbitals hold 9.58 electrons, and dxy + dx²−y² − (dxz + dyz)/2 − dz² is 0.00, with z along the axis of Vzz. These counts move charge from anions to cations, so they compare only between sites with like neighbours, and to about 0.03 electron. A positive imbalance makes Vzz more positive, but uneven p orbitals, which aren't counted, often outweigh it.", "The gradient at Au1, Au2 and Au3 is less sure than the known error says. Those of linear gold(I) were 11 to 38% too small, and those of square-planar gold(III) up to 1.9 mm/s off, most of all where the measured one is near zero.", "At La1, La2, La3, La4 and Ag, a coarser mesh of k-points may change the gradient by up to a quarter, or by 0.04 × 10²¹ V/m² where it is small.", "Where the asymmetry is near 1, Vzz's sign and axis say little."]}, "run_times": {"this_property": ["r²SCAN single point with electric field gradients (8 atoms, 1,764 k-points): 3.4 min on 16 vCPUs (Intel Xeon).", "r²SCAN single point with electric field gradients on a coarser k-mesh as a check (8 atoms, 840 k-points): 3.9 min on 4 vCPUs (Intel Xeon).", "r²SCAN single point (8 atoms, 400 k-points): 28 s on 16 vCPUs (AMD EPYC).", "Together these used 77 vCPU-minutes."]}}